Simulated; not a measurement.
{"formula": "Sb2TeS2", "space_group": "R-3m", "property": "Seebeck coefficient against doping and temperature", "of": {"carriers": "electrons"}, "method": {"name": "Boltzmann equation at a constant relaxation time, on r²SCAN's bands with spin–orbit coupling and without rVV10", "program": "The DFT code and BoltzTraP2 26.3.1", "known_error": "In our tests on 18 doped crystals with gaps under 1 eV in r²SCAN, it missed 76 measured coefficients by 24 μV/K in the median, and nine in ten by under 100. Our checks add no k-points between the lines that a note describes, so a value can occasionally be off by several times what they show, above all where many bands cross near an edge, as in a supercell."}, "notes": ["Each mass is that of one parabolic band with as many electrons and the same conductivity or Seebeck coefficient. Those are of the electrons alone, and count the undoped crystal's own among them.", "The values without an axis are for grains of all orientations side by side.", "While one sign of carrier conducts, the coefficient depends on how the relaxation time changes with energy, and not on its length. The second set of values has scattering in proportion to the density of states, which in doped crystals missed measurements by more, nearly always falling short, and sometimes had the wrong sign.", "Doping only moves the Fermi level in the static crystal's bands, which is crude at 10²¹ per cm³. Phonon drag and polarons are left out, and whether the crystal can be so doped or so heated isn't calculated.", "The remaining notes are on the crystal's structure and ground state.", "Without spin–orbit coupling, a narrow gap in r²SCAN+rVV10 of a compound of Sb, Te, Hg or Tl can be too wide as well as too narrow.", "With spin–orbit coupling a gap in r²SCAN+rVV10 is usually too narrow, so it needn't be nearer the real one than the gap without."], "caution": "Some of these results are doubtful; see the notes after them.", "structure": {"cell": {"a": 4.026, "c": 28.829}, "sites": [["Sb", "6c", 0, 0, 0.4063], ["Te", "3a", 0, 0, 0], ["S", "6c", 0, 0, 0.2137]], "relaxed_in": "r²SCAN+rVV10", "starting_structure": "a calculated one from the Alexandria database"}, "values": {"net_doping_per_cm3": [1e+18, 1e+19, 1e+20, 1e+21], "seebeck_coefficient_microvolt_per_K": {"300 K": [-474, -281, -117, -51], "600 K": [-583, -388, -204, -95], "900 K": [-279, -441, -274, -130]}, "seebeck_coefficient_with_scattering_by_density_of_states_microvolt_per_K": {"300 K": [-398, -206, -53, -16], "600 K": [-501, -306, -122, -26], "900 K": [-413, -365, -181, -50]}, "seebeck_coefficient_by_axis_microvolt_per_K": {"a": {"300 K": [-475, -282, -117, -49], "600 K": [-583, -388, -203, -94], "900 K": [-338, -444, -272, -129]}, "c": {"300 K": [-464, -272, -114, -64], "600 K": [-583, -395, -216, -108], "900 K": [42, -413, -288, -136]}}, "conductivity_over_relaxation_time_1e18_per_ohm_m_s": {"300 K": [0.13, 1.2, 10, 41], "600 K": [0.084, 0.83, 7.4, 43], "900 K": [0.19, 0.65, 5.8, 42]}, "conductivity_over_relaxation_time_by_axis_1e18_per_ohm_m_s": {"a": {"300 K": [0.17, 1.7, 14, 55], "600 K": [0.11, 1.1, 9.9, 57], "900 K": [0.24, 0.86, 7.8, 56]}, "c": {"300 K": [0.039, 0.37, 2.9, 15], "600 K": [0.026, 0.25, 2.2, 16], "900 K": [0.09, 0.21, 1.9, 15]}}, "undoped_seebeck_coefficient_microvolt_per_K": {"600 K": -258, "900 K": -154}, "undoped_seebeck_coefficient_with_scattering_by_density_of_states_microvolt_per_K": {"600 K": -580, "900 K": -383}, "undoped_seebeck_coefficient_by_axis_microvolt_per_K": {"a": {"600 K": -375, "900 K": -232}, "c": {"600 K": 272, "900 K": 199}}, "undoped_conductivity_over_relaxation_time_1e18_per_ohm_m_s": {"600 K": 0.0067, "900 K": 0.17}, "undoped_conductivity_over_relaxation_time_by_axis_1e18_per_ohm_m_s": {"a": {"600 K": 0.0083, "900 K": 0.21}, "c": {"600 K": 0.0036, "900 K": 0.092}}, "undoped_carriers_of_each_sign_per_cm3": {"600 K": 5.4e+16, "900 K": 1.8e+18}, "fermi_level_above_the_conduction_band_bottom_eV": {"300 K": [-0.08, -0.01, 0.07, 0.24], "600 K": [-0.23, -0.11, 0.03, 0.22], "900 K": [-0.34, -0.23, -0.04, 0.2]}, "conductivity_mass_in_electron_masses": {"300 K": [0.22, 0.23, 0.28, 0.68], "600 K": [0.34, 0.34, 0.38, 0.65], "900 K": [0.45, 0.46, 0.49, 0.67]}, "seebeck_mass_in_electron_masses": {"300 K": [0.86, 0.87, 0.94, 1.7], "600 K": [1.0, 1.0, 1.1, 1.7], "900 K": [1.2, 1.2, 1.3, 1.7]}, "highest_power_factor_over_relaxation_time_1e10_W_per_m_K2_s": {"300 K": 14, "600 K": 39, "900 K": 71}, "doping_at_that_power_factor_per_cm3": {"300 K": 6e+19, "600 K": 1e+21, "900 K": 1e+21}, "seebeck_coefficient_at_that_power_factor_microvolt_per_K": {"300 K": -150, "600 K": -95, "900 K": -130}, "with_a_coefficient_of_at_least_100_microvolt_per_K": {"highest_power_factor_over_relaxation_time_1e10_W_per_m_K2_s": {"600 K": 37}, "doping_at_that_power_factor_per_cm3": {"600 K": 8e+20}, "seebeck_coefficient_at_that_power_factor_microvolt_per_K": {"600 K": -100}}, "gap_of_these_bands_eV": 0.82}, "ground_state": {"method": "r²SCAN+rVV10", "program": "dft", "energy_above_hull_meV_per_atom": 109, "magnetic_order": "none"}, "notes_on_the_results": {"notes": ["The undoped crystal's own electrons and holes change the coefficient by 10 μV/K or more up to 10¹⁹ per cm³ at 900 K, and the second set's often at heavier doping and lower temperature too. Those values hang on the gap, and on giving electrons and holes the same relaxation time. r²SCAN usually makes a gap too narrow. HSE06 gives these bands a gap of 1.08 eV.", "The bands have a gap of 0.82 eV, against a gap of 0.91 eV without spin–orbit coupling.", "Within 0.3 eV of their bottom, the conduction bands have minima at a point near k = (0, 0.13, 1.23) (6 valleys), at Γ (one valley, 0.02 eV higher), at the zone-boundary point k = (0.5, 0, 0.5) (3 valleys, 0.20 eV higher) and at a point near k = (0.14, 0.14, 0) (6 valleys, 0.29 eV higher). Here k is in the reciprocal axes of the conventional cell. Valleys with a barrier of under 15 meV between them count as one. Where two bands cross, the interpolation can make the crossing look like a valley.", "The sums count the calculated bands' states within 1.2 eV of the band edges, with BoltzTraP2's limit on the Fermi function's argument (fd._FD_XMAX) set to 60. For the second set, our script finds the mean squared velocity at each energy in bins of 0.005 meV, on up to eight randomly shifted k-meshes.", "BoltzTraP2 interpolated the bands from 2,523 k-points that symmetry leaves distinct, and misses further points near the edges by about 1 meV. The crystal's lattice planes lie up to 9.6 Å apart, so each k-point near a band edge was put on a line of 16 across the zone, at right angles to those planes. As a check, the sums were repeated with lines of half as many, and with a Fourier series that is smoother from one line to the next, each time with other random shifts. That changes the given tables of Seebeck coefficients and conductivities by 1% or less, with a coefficient's size taken as at least 86 μV/K and at most 500.", "The undoped values hang on the gap, and the coefficient above all on the assumption that electrons and holes have the same relaxation time. At 600 K they hold only for a perfect crystal, since a real one's defects can outnumber so few carriers. At 300 K so few carriers cross the gap that they aren't given.", "The highest power factor is sought among the dopings of 10¹⁷ to 10²¹ per cm³ that give the coefficient the carriers' own sign, and leave the Fermi level within 0.5 eV of the gap. At 600 and 900 K it is still rising at one of those limits. At 600 K its coefficient is under 100 μV/K in size, so the carriers' own conduction of heat would leave a poor thermoelectric.", "The remaining notes are on the crystal's structure and ground state.", "Another structure of this formula, one built by analogy with a form of Sb₂TeSe₂, in space group R3m, lies 65 meV per atom below the crystal."]}, "run_times": {"this_property": ["r²SCAN single point, 2 runs (5 atoms): 5 s (100 k-points) and 7 s (392 k-points) on 4 vCPUs (AMD EPYC).", "r²SCAN single point with band energies, 4 runs (5 atoms, 100 k-points): from 5 s (bands at 11 k-points) to 8 s (bands at 30 k-points) on 4 vCPUs (AMD EPYC), summing to 29 s.", "r²SCAN+SOC single point with band energies, 3 runs (5 atoms, 100 k-points): from 12 s (bands at 48 k-points) to 20 s (bands at 208 k-points) on 16 vCPUs (Intel Xeon), summing to 48 s.", "r²SCAN+SOC single point with band energies (5 atoms, 100 k-points, bands at 20 k-points): 15 s on 4 vCPUs (Intel Xeon).", "r²SCAN+SOC single point with band energies, 9 runs (5 atoms, 100 k-points): from 42 s to 2.0 min (both of those: bands at 230 k-points) on 4 vCPUs (Intel Xeon), summing to 11 min.", "BoltzTraP2, band interpolation and Boltzmann transport (5 atoms, 7 bands, 2,523 irreducible k-points): 2.8 min on 16 vCPUs (AMD EPYC).", "BoltzTraP2, band interpolation and Boltzmann transport, 2 runs (5 atoms, 7 bands): 68 s (1,343 irreducible k-points) and 81 s (2,523 irreducible k-points) on 4 vCPUs (AMD EPYC).", "BoltzTraP2, band interpolation and search for valleys (5 atoms, 7 bands, 458 irreducible k-points): 27 s on 4 vCPUs (AMD EPYC).", "Together these used 2.0 vCPU-hours."]}}